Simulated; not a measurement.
{"formula": "Sr3In2P4", "space_group": "Pnnm", "property": "vacancy", "of": {"defect": "In vacancy", "ends_as": "P on In's site beside a vacancy of P", "charge": 0}, "method": {"name": "r²SCAN+rVV10 supercell, relaxed in a fixed cell", "program": "dft", "known_error": "In 25 pure metals the vacancy's energy was 0.3 eV from the measured one on average and up to 1.1 eV off, and five vacancies other than O's in compounds with a gap were 0.2 to 1.1 eV too low; no alloy or metallic compound was checked, and of magnetic compounds only two oxides, whose O vacancies were 0.3 and 0.9 eV too high."}, "notes": ["It is in a supercell of 72 atoms that repeats every 11.0 Å.", "In the compound the chemical potential of In is at most its element's, and wherever it is lower, the vacancy costs less by as much.", "Only the neutral defect was calculated, though in a crystal with a gap a charged one may cost less."], "caution": "The crystal's structure or ground state is in some doubt; see the notes after the results.", "values": {"formation_energy_with_its_atom_put_in_its_element_eV": 2.95, "the_same_with_no_atom_moved_eV": 4.39, "element_as": "fcc In (space group Fm-3m)", "change_of_net_moment_muB": 1.0}, "structure": {"cell": {"a": 6.849, "b": 16.289, "c": 4.297}, "sites": [["Sr", "2a", 0, 0, 0], ["Sr", "4g", 0.2883, 0.1985, 0], ["In", "4g", 0.1341, 0.4146, 0], ["P", "4g", 0.2388, 0.5676, 0], ["P", "4g", 0.2453, 0.8339, 0]], "relaxed_in": "r²SCAN+rVV10", "starting_structure": "a calculated one from the Materials Project"}, "ground_state": {"method": "r²SCAN+rVV10", "program": "dft", "energy_above_hull_meV_per_atom": 0, "magnetic_order": "none"}, "notes_on_the_results": {"notes": ["Relaxing moves the nearest atoms: 4 P by between 2.16 Å inwards and 0.23 Å outwards. That counts only the distance from the site, and the whole move is up to 2.77 Å. One P atom moves into the empty site and leaves its own, so the defect is an antisite beside a vacancy of P. The distances that shorten by 0.4 Å or more, to under 3.6 Å, are 1 P–P from 4.37 to 2.23 Å, 1 P–P from 3.94 to 2.23 Å, 1 P–Sr from 6.02 to 3.41 Å, 1 P–Sr from 5.74 to 3.52 Å and 1 P–P from 4.37 to 3.11 Å.", "The crystal's gap in r²SCAN+rVV10 is 0.98 eV, and the vacancy leaves 1.0 electrons in it, about 0.3 eV above the valence band. Its empty levels lie down to about 0.2 eV under the conduction band.", "A learned potential (PET-OMat) gave DFT its first guess. It also pushed the atoms around this vacancy to look for other minima, and the lowest that it reached in that way led DFT to a higher form. Seven further starting structures for DFT had a new bond between two of the vacancy's anions, or one anion moved into the empty site. One of the first kind gave the lowest form. Also relaxed: the same site from a starting structure with an anion in the empty site, 0.13 eV higher (its largest move is P's 2.81 Å, its shortest new contact is P–P at 2.24 Å and its highest filled level lies about 0.7 eV above the valence band); the same site from a starting structure with an anion in the empty site, 0.36 eV higher (its largest move is P's 2.41 Å, its shortest new contact is P–P at 2.22 Å and its highest filled level lies about 0.3 eV above the valence band); the same site from a pushed guess, 0.45 eV higher (its largest move is P's 1.01 Å and its shortest new contact is P–P at 2.18 Å); the same site from a starting structure with an anion in the empty site, 0.75 eV higher; the same site from its first guess, 0.96 eV higher; the same site from a starting structure with bonded anions, 1.09 eV higher.", "The remaining notes are on the crystal's structure and ground state.", "Learned potentials relaxed some other structures of this formula and put them higher, and DFT didn't calculate them, so one may still be lower.", "At its size, the gap in r²SCAN+rVV10 is typically 20 to 40% too narrow, by our tests, and can be under half the real one."]}, "run_times": {"this_property": ["The learned potential PET-OMat, relaxations of a supercell with a vacancy (71 atoms, 1 defect position): 34 s on 16 vCPUs (Intel Xeon).", "r²SCAN+rVV10 relaxation in a fixed cell, 17 runs (8 k-points): from 45 s (71 atoms, 5 steps) to 3.2 min (71 atoms, spin-polarised, 9 steps) on 16 vCPUs (AMD EPYC), summing to 27 min.", "r²SCAN+rVV10 single point, 23 runs: from 11 s (18 atoms, 128 k-points) to 4.1 min (71 atoms, 32 k-points, spin-polarised) on 16 vCPUs (AMD EPYC), summing to 26 min.", "r²SCAN+rVV10 single point (18 atoms, 32 k-points): 18 s on 4 vCPUs (AMD EPYC).", "Together these used 14 vCPU-hours.", "Its runs, timed or not, include those on the perfect crystal, but not any shared ones behind its element's energy."]}}